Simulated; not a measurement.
{"formula": "RbNaCeBr6", "space_group": "P-31c", "property": "refractive index and optical absorption", "method": {"name": "r²SCAN+rVV10 by independent particles, moved to HSE06's gap, without excitons, local fields, phonons or spin–orbit coupling", "program": "dft", "known_error": "In our tests on 54 crystals with direct gaps over 1.2 eV, it missed the refractive index measured below the gap by 3% on average, while Abbe numbers were about a quarter too high, and absorption near the edge was often only half the measured."}, "notes": ["r²SCAN+rVV10 misplaces the f levels of Ce, so the transitions from or to them are unreliable.", "The onsets share the error of HSE06's gap. In our three tests on gaps that end in an empty f level, HSE06 without spin–orbit coupling lay 0 to 1.1 eV above the measured optical gap.", "Coordinates of k are in the reciprocal axes of the conventional cell.", "The remaining notes are on the crystal's structure and ground state.", "r²SCAN leaves the 4f electron of trivalent Ce at the Fermi level, which can make an insulator a metal. A partly filled 4f shell has several states in r²SCAN, and a calculation can end in one that is up to 0.1 eV per atom above the lowest.", "The gap of a halide in r²SCAN+rVV10 is typically 25 to 35% too narrow, by our tests."], "caution": "Some of these results are doubtful; see the notes after them.", "structure": {"cell": {"a": 7.46, "c": 14.003}, "sites": [["Rb", "2b", 0, 0, 0], ["Na", "2c", "1/3", "2/3", 0.25], ["Ce", "2d", "2/3", "1/3", 0.25], ["Br", "12i", 0.0145, 0.3819, 0.6335]], "relaxed_in": "r²SCAN+rVV10", "starting_structure": "a calculated one from the Alexandria database"}, "values": {"refractive_index_at_long_wavelengths": 1.8, "electronic_permittivity": 3.26, "refractive_index_at_589_nm": 1.92, "birefringence_at_long_wavelengths": 0.002, "birefringence_at_589_nm": 0.002, "abbe_number": null, "onset_of_direct_absorption_at_1_per_μm_eV": 2.83, "onset_above_band_gap_eV": 0.15, "onset_of_direct_absorption_at_10_per_μm_eV": 2.87, "direct_absorption_at_589_nm_per_μm": 0, "efficiency_of_an_ideal_solar_cell_0.5_μm_thick_by_direct_absorption_percent": 6.6}, "ground_state": {"method": "r²SCAN+rVV10", "program": "dft", "energy_above_hull_meV_per_atom": 30, "magnetic_order": "none"}, "notes_on_the_results": {"notes": ["Every transition is moved up by 1.17 eV, which makes the least direct gap 2.69 eV, as in HSE06. That is also its band gap.", "The transition across r²SCAN+rVV10's least direct gap, at a point near k = (0.18, 0.18, 0.49), is forbidden or nearly so: its Kane energy 2|p|²/m is under 0.01 eV. No transition at that point up to 3.0 eV higher has a mean Kane energy of 1 eV.", "The polarisations' onsets lie close together: their spread, from where one reaches 1 per μm to where all do, is 0.01 eV.", "Up to 10 eV, the mean ε₂, smoothed by 0.1 eV, has peaks of 2.6 at 3.0 eV, 3.5 at 4.8 eV, 4.3 at 6.8 eV and 4.4 at 8.9 eV.", "The mean index rises by 0.1572 from 656 to 486 nm, for an Abbe number of 5.8, which doesn't count, since the crystal absorbs at or near those wavelengths.", "Sunlight (AM1.5G) offers 4.1 mA/cm² above the band gap of 2.69 eV, of which a film 500 nm thick on a mirror, with no reflection at its front, absorbs 3.0. With only the radiative loss of a perfect absorber with that gap, a film's efficiency would be 6.6%.", "Spin–orbit coupling, which is left out, narrows the least direct gap by 0.23 eV, and may move the onsets by as much.", "The remaining notes are on the crystal's structure and ground state.", "Its Ce comes out tetravalent, with no moment, which is doubtful in a compound without N, O, F or Cl: in our tests Ce was trivalent in all 30 such compounds that had a gap and a measured structure, though most of their formulas ask for that. So the real crystal, if it exists, may have moments on Ce, and then a narrower gap or none, whatever the method's usual error."]}, "run_times": {"this_property": ["HSE06 single point with band energies (18 atoms, 18 k-points, bands at 3 k-points): 57 s on 32 vCPUs (Intel Xeon).", "r²SCAN+rVV10 single point with independent-particle optics (18 atoms, 32 k-points, 210 bands, k·p interpolation between the k-points): 2.5 min on 4 vCPUs (Intel Xeon).", "r²SCAN+rVV10 single point with independent-particle optics (18 atoms, 32 k-points, 1 k-point for the optics, 62 empty bands): 95 s on 4 vCPUs (Intel Xeon).", "Together these used 47 vCPU-minutes."]}}